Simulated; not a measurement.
{"material": "amorphous SiO₂/largely crystalline HfO₂ with an oxide layer of 75% Lu and 25% Dy", "family": "dipole layers between amorphous silica and largely crystalline hafnia", "design": {"dopant": "Dy", "codopant": "Lu", "share": 75}, "added_cations_1e14_per_cm2": {"Dy": 1.81, "Lu": 5.44}, "method": "Learned potentials made this structure. NEP89 quenched the two films, and PET-MAD relaxed them, and then, with every mass set to 25 u, melted the middle of the stack at 5000 K, held it at 3200 K for 4.5 ps, cooled it to 1400 K in 9 ps and then to 100 K, and relaxed it. r²SCAN in our DFT code at 500 eV (PAW, Γ point, dipole correction) then relaxed it for up to 12 steps, towards 0.12 eV/Å. Atoms tagged 0 stayed where the potentials put them, and those tagged 2 moved as one body. The undoped stacks' and crystalline oxides' values were calculated beforehand in our DFT code, with the same PAW files. A threshold shift is the vacuum step of a blank, which is the same stack with a layer of HfO₂, less this stack's. The learned potential is poor for open 4f shells, so it melted Y in place of Dy, and only the DFT relaxation tells the two apart. There Dy is trivalent, with its 4f electrons held in the core, so their levels are left out of the gap.", "check_against_measurements": "This method missed its check: for six elements, differences between mean shifts were 0.32 V off, where 0.25 was allowed and predicting no change gives 0.44. That supports a large change's direction, and not its size. The other quantities are unchecked. Measured with Dy alone, in other stacks: about −0.25 V from a 1 nm cap, of which an unknown share reached the interface (Van Elshocht et al., Journal of Vacuum Science and Technology B 27, 209, 2009). No measured shift was compared for Lu.", "limits": "There is no silicon channel, gate metal or fixed charge, and the layer was put at the interface by hand. The potentials have no explicit long-range electrostatics. PET-MAD's energies favour large dipoles more than r²SCAN's do, so it probably exaggerates differences between layers. The slab's free faces can set its gap. The melt's height is fixed by an assumed volume for each oxide, which the added thickness mostly repeats.", "note": "This is one small glass. Its step scatters from glass to glass by 0.6 to 1.2 V, depending on the layer, so only the mean of many is a prediction. A state's shares are as our DFT code divides it among the atoms, and another division would give other shares.", "caution": "Some of these results are doubtful; see the notes after them.", "zero_of_the_shifts": "The blank only adds HfO₂ to HfO₂, which should shift nothing, yet its vacuum step lies 0.26 ± 0.05 V from that of the stack with no layer, for an unknown cause. So the zero of these shifts is unsure by about that much, and those from the blank were mostly more negative than the measured ones.", "threshold_shift_of_all_cells_V": {"mean": -0.384, "standard_error": 0.072, "cells": 127, "mean_from_the_stack_with_no_layer": -0.117}, "r2SCAN": {"vacuum_step_hafnia_less_silica_eV": -1.744, "slab_gap_eV": 4.068, "highest_filled_state_shares": {"O": 0.94, "Si": 0.02, "Hf": 0.01, "Lu": 0.01, "Dy": 0.01}, "lowest_empty_state_shares": {"O": 0.42, "Si": 0.0, "Hf": 0.56, "Lu": 0.02, "Dy": 0.0}, "threshold_shift_V": 0.455, "largest_force_left_eV_per_angstrom": 0.094, "dopants": {"Dy": {"effective_coordination_number": 5.26, "oxygen_bond_angstrom": 2.256, "share_of_its_oxygens_on_Si": 0.7, "share_of_its_oxygens_on_Hf": 0.3}, "Lu": {"effective_coordination_number": 4.76, "oxygen_bond_angstrom": 2.19, "share_of_its_oxygens_on_Si": 0.41, "share_of_its_oxygens_on_Hf": 0.55}}, "Si_O_Si_bridges": 42, "oxygens_on_one_Si": 12, "O_O_bonds": 0}, "structure_from_the_learned_potentials": {"cell_angstrom": [10.5, 10.5, 29.0], "elements": "O O O Si O Si Si Si Si O O O Si O O Si O O Si O Si O O Si O Si O Si O Si O O O O O Si O O Si O Si O O O O O O Si O O O O O O O Si O Si Si Si Si O Si O O O O O Si O O O O Hf O Hf Hf O O O O O O O O O Hf Hf O O O Hf O Hf O O O O Hf O Hf O O O Hf O Hf Hf O O O O Hf Hf Hf O Hf Hf O Hf O O O Hf Hf Hf O O O Hf O Hf O O O O O O O O Hf O O O O Lu O Lu O O O O Lu Lu O O Dy Lu O Lu O O Dy O", "tags": "10100111100101111100001100001000111111010101001000010001111010110101010022122122122221112121112222212211211121221221111211112212122111212111122211111111111111111111", "positions_angstrom": [[3.241, 5.674, 9.683], [8.64, 5.703, 7.595], [1.909, 9.758, 9.278], [5.654, 4.928, 6.785], [6.681, 10.021, 8.894], [6.086, 1.029, 9.209], [2.008, 3.872, 12.047], [2.084, 9.361, 10.86], [1.834, 4.949, 9.286], [6.353, 4.644, 8.231], [8.553, 8.902, 7.476], [3.232, 2.784, 11.747], [1.719, 0.686, 8.576], [5.687, 9.374, 14.339], [7.29, 1.35, 16.229], [9.954, 2.285, 12.866], [0.625, 9.11, 11.482], [8.578, 2.977, 12.304], [2.967, 1.622, 6.006], [2.766, 3.223, 5.696], [8.082, 9.222, 8.974], [2.188, 3.916, 8.064], [7.598, 7.862, 9.797], [3.262, 1.446, 10.798], [8.873, 7.211, 5.447], [7.969, 4.474, 8.441], [9.904, 9.843, 5.435], [2.728, 4.519, 6.649], [0.794, 3.204, 12.888], [0.227, 0.651, 5.976], [0.451, 7.987, 6.817], [4.494, 1.259, 5.513], [6.137, 3.342, 11.773], [9.171, 9.956, 9.945], [8.198, 4.239, 10.022], [3.494, 7.26, 9.405], [1.947, 1.704, 9.832], [5.878, 8.483, 11.841], [8.563, 2.838, 6.054], [2.864, 7.956, 10.754], [8.208, 5.837, 6.024], [7.262, 1.806, 10.036], [2.876, 1.287, 7.601], [4.685, 1.174, 10.056], [8.455, 3.114, 7.667], [5.592, 3.574, 5.919], [2.287, 0.59, 15.946], [9.53, 8.482, 6.263], [0.432, 0.506, 7.592], [6.58, 5.996, 5.976], [1.726, 0.815, 5.314], [6.061, 6.038, 11.242], [4.114, 5.325, 6.91], [0.811, 6.047, 8.603], [7.326, 1.817, 5.638], [9.739, 9.971, 11.492], [2.906, 0.067, 11.583], [1.903, 9.589, 15.295], [5.893, 8.081, 13.414], [1.43, 6.865, 7.351], [7.5, 3.109, 11.017], [1.761, 5.754, 6.2], [6.195, 7.473, 10.565], [1.282, 4.318, 10.65], [8.563, 4.352, 5.368], [2.325, 8.935, 13.893], [5.712, 1.647, 7.752], [5.05, 7.638, 9.381], [5.797, 2.002, 6.181], [10.192, 0.987, 11.95], [2.737, 7.598, 7.981], [9.898, 2.016, 5.672], [8.153, 3.023, 21.872], [9.626, 10.022, 23.257], [7.282, 7.273, 13.879], [9.628, 3.022, 23.257], [1.789, 8.272, 22.154], [6.753, 8.143, 19.963], [0.422, 4.77, 23.624], [2.902, 6.522, 21.869], [9.431, 1.352, 19.902], [5.623, 6.524, 21.675], [8.481, 1.273, 23.685], [3.23, 4.772, 23.683], [8.151, 6.525, 21.873], [3.855, 3.026, 17.937], [5.265, 3.033, 19.563], [2.69, 8.176, 18.278], [0.422, 8.273, 23.627], [6.654, 6.41, 17.905], [5.622, 10.022, 21.676], [5.388, 10.041, 19.564], [6.771, 4.86, 20.02], [0.074, 6.57, 19.602], [0.376, 3.021, 21.669], [5.67, 1.272, 23.632], [2.904, 3.022, 21.869], [8.482, 8.274, 23.686], [4.376, 3.021, 23.259], [4.204, 1.223, 19.725], [7.04, 1.273, 22.161], [3.229, 1.273, 23.682], [0.18, 6.828, 14.727], [1.658, 9.982, 18.252], [7.041, 4.773, 22.159], [9.498, 4.74, 19.76], [5.32, 6.487, 19.542], [0.123, 10.165, 19.544], [0.373, 10.021, 21.67], [6.691, 3.126, 18.128], [0.374, 6.523, 21.67], [8.483, 4.775, 23.684], [7.936, 8.121, 18.245], [7.038, 8.274, 22.162], [1.791, 4.77, 22.154], [1.541, 1.329, 19.987], [2.788, 4.786, 18.061], [2.854, 1.187, 18.139], [1.301, 6.582, 18.026], [4.373, 10.022, 23.26], [1.501, 8.166, 20.033], [6.718, 1.306, 20.007], [1.535, 4.66, 19.775], [8.016, 4.707, 18.352], [1.79, 1.273, 22.153], [9.627, 6.523, 23.256], [9.556, 0.136, 17.745], [5.671, 4.772, 23.629], [1.261, 2.517, 17.75], [4.374, 6.521, 23.259], [5.626, 3.021, 21.675], [7.982, 1.39, 18.334], [4.232, 4.779, 19.749], [4.374, 10.165, 17.687], [3.229, 8.272, 23.681], [4.238, 8.319, 19.65], [0.422, 1.273, 23.625], [9.502, 8.411, 19.533], [7.648, 8.425, 16.265], [9.252, 3.021, 17.865], [0.17, 2.965, 19.504], [2.901, 10.022, 21.87], [8.15, 10.023, 21.873], [5.67, 8.272, 23.634], [9.62, 2.128, 14.481], [7.644, 3.075, 15.017], [8.793, 9.389, 12.622], [6.55, 6.166, 15.532], [2.464, 8.351, 16.261], [2.78, 5.054, 12.843], [6.066, 4.386, 14.525], [0.25, 9.782, 15.308], [6.086, 10.109, 16.195], [5.065, 4.873, 12.617], [9.233, 6.471, 17.939], [2.081, 5.035, 16.159], [2.499, 6.823, 14.389], [0.043, 5.623, 16.321], [4.812, 6.886, 13.957], [0.153, 1.224, 16.224], [6.964, 10.002, 18.242], [8.28, 4.834, 16.107], [9.178, 8.414, 14.441], [3.931, 6.473, 17.913]]}, "structure_after_r2SCAN": {"cell_angstrom": [10.5, 10.5, 29.0], "elements": "O O O Si O Si Si Si Si O O O Si O O Si O O Si O Si O O Si O Si O Si O Si O O O O O Si O O Si O Si O O O O O O Si O O O O O O O Si O Si Si Si Si O Si O O O O O Si O O O O Hf O Hf Hf O O O O O O O O O Hf Hf O O O Hf O Hf O O O O Hf O Hf O O O Hf O Hf Hf O O O O Hf Hf Hf O Hf Hf O Hf O O O Hf Hf Hf O O O Hf O Hf O O O O O O O O Hf O O O O Lu O Lu O O O O Lu Lu O O Dy Lu O Lu O O Dy O", "tags": "10100111100101111100001100001000111111010101001000010001111010110101010022122122122221112121112222212211211121221221111211112212122111212111122211111111111111111111", "positions_angstrom": [[3.211, 5.657, 9.708], [8.64, 5.703, 7.595], [1.944, 9.78, 9.304], [5.654, 4.928, 6.785], [6.681, 10.021, 8.894], [6.094, 1.019, 9.186], [2.048, 3.81, 11.924], [2.127, 9.328, 10.888], [1.813, 4.94, 9.269], [6.353, 4.644, 8.231], [8.553, 8.902, 7.476], [3.361, 2.827, 11.614], [1.719, 0.686, 8.576], [5.557, 9.278, 13.947], [7.219, 1.287, 15.705], [10.12, 2.178, 12.708], [0.62, 8.978, 11.372], [8.879, 2.968, 12.052], [2.967, 1.622, 6.006], [2.766, 3.223, 5.696], [8.082, 9.222, 8.974], [2.188, 3.916, 8.064], [7.651, 7.802, 9.698], [3.284, 1.423, 10.741], [8.873, 7.211, 5.447], [7.969, 4.474, 8.441], [9.904, 9.843, 5.435], [2.728, 4.519, 6.649], [0.98, 3.045, 12.851], [0.227, 0.651, 5.976], [0.451, 7.987, 6.817], [4.494, 1.259, 5.513], [6.48, 3.237, 12.099], [9.205, 9.984, 9.85], [8.202, 4.278, 10.014], [3.527, 7.226, 9.355], [1.959, 1.727, 9.816], [5.813, 8.386, 11.523], [8.563, 2.838, 6.054], [2.997, 7.981, 10.709], [8.208, 5.837, 6.024], [7.239, 1.844, 10.013], [2.876, 1.287, 7.601], [4.71, 1.132, 10.043], [8.455, 3.114, 7.667], [5.592, 3.574, 5.919], [2.267, 0.506, 15.484], [9.53, 8.482, 6.263], [0.432, 0.506, 7.592], [6.58, 5.996, 5.976], [1.726, 0.815, 5.314], [6.081, 5.885, 11.013], [4.114, 5.325, 6.91], [0.811, 6.047, 8.603], [7.326, 1.817, 5.638], [9.794, 9.924, 11.37], [2.893, 0.098, 11.583], [1.891, 9.518, 14.829], [5.824, 7.972, 13.076], [1.43, 6.865, 7.351], [7.636, 3.087, 10.987], [1.761, 5.754, 6.2], [6.224, 7.33, 10.34], [1.227, 4.248, 10.593], [8.563, 4.352, 5.368], [2.337, 8.828, 13.451], [5.712, 1.647, 7.752], [5.095, 7.48, 9.156], [5.797, 2.002, 6.181], [10.382, 0.89, 11.806], [2.737, 7.598, 7.981], [9.898, 2.016, 5.672], [8.032, 2.886, 21.364], [9.506, 9.885, 22.748], [7.222, 7.18, 13.506], [9.508, 2.885, 22.748], [1.668, 8.135, 21.645], [6.646, 8.014, 19.473], [0.302, 4.633, 23.116], [2.782, 6.385, 21.36], [9.329, 1.223, 19.403], [5.503, 6.387, 21.166], [8.361, 1.136, 23.177], [3.109, 4.635, 23.174], [8.03, 6.388, 21.364], [3.808, 2.885, 17.442], [5.177, 2.902, 19.066], [2.57, 8.005, 17.804], [0.301, 8.136, 23.119], [6.568, 6.296, 17.435], [5.502, 9.886, 21.167], [5.301, 9.927, 19.063], [6.663, 4.729, 19.51], [-0.024, 6.416, 19.09], [0.255, 2.884, 21.16], [5.55, 1.135, 23.123], [2.784, 2.886, 21.36], [8.361, 8.137, 23.177], [4.256, 2.884, 22.75], [4.099, 1.096, 19.272], [6.919, 1.137, 21.652], [3.108, 1.136, 23.174], [0.14, 6.685, 14.338], [1.591, 9.858, 17.776], [6.92, 4.636, 21.65], [9.383, 4.612, 19.269], [5.21, 6.351, 19.041], [0.034, 10.033, 19.046], [0.252, 9.884, 21.161], [6.615, 2.986, 17.653], [0.253, 6.386, 21.162], [8.362, 4.638, 23.176], [7.857, 7.998, 17.791], [6.917, 8.137, 21.654], [1.671, 4.634, 21.645], [1.431, 1.199, 19.492], [2.694, 4.612, 17.567], [2.804, 1.069, 17.66], [1.203, 6.424, 17.514], [4.252, 9.885, 22.751], [1.393, 8.015, 19.534], [6.617, 1.187, 19.504], [1.427, 4.542, 19.295], [7.926, 4.562, 17.842], [1.67, 1.136, 21.644], [9.506, 6.386, 22.748], [9.466, -0.026, 17.274], [5.55, 4.635, 23.121], [1.223, 2.458, 17.291], [4.253, 6.384, 22.751], [5.505, 2.885, 21.166], [7.898, 1.279, 17.841], [4.124, 4.643, 19.252], [4.346, 10.136, 17.195], [3.108, 8.135, 23.172], [4.142, 8.202, 19.115], [0.301, 1.136, 23.116], [9.418, 8.27, 19.047], [7.592, 8.341, 15.83], [9.191, 2.898, 17.386], [0.076, 2.844, 19.019], [2.78, 9.886, 21.361], [8.03, 9.886, 21.364], [5.549, 8.135, 23.126], [9.598, 2.041, 14.242], [7.417, 2.978, 14.342], [8.734, 9.448, 12.44], [6.455, 6.08, 15.188], [2.44, 8.288, 15.814], [2.773, 5.039, 12.646], [5.754, 4.31, 14.381], [0.243, 9.673, 14.859], [6.035, 10.056, 15.742], [4.997, 4.768, 12.397], [9.14, 6.328, 17.426], [2.007, 4.885, 15.679], [2.454, 6.726, 14.084], [-0.071, 5.364, 15.823], [4.761, 6.776, 13.607], [0.114, 1.093, 15.847], [6.906, 9.887, 17.779], [8.174, 4.69, 15.572], [9.126, 8.267, 14.123], [3.835, 6.322, 17.405]]}, "notes_on_the_results": {"known_limit": "Where our DFT code holds a lanthanide's 4f shell in the core, it uses pslibrary's PAW files with an added f projector. That projector was set by agreement with VASP, so a repeat in VASP isn't wholly independent. "}, "run_times": ["melt and quench of 2 cells with the learned potential PET-MAD, 64 runs (164 atoms): 2,667 to 5,602 s each on 4 vCPUs (AMD EPYC, Intel Xeon).", "r²SCAN relaxation in our DFT code, 127 runs (164 atoms): 112 to 2,844 s each on 16 vCPUs (AMD EPYC, Intel Xeon).", "HSE06 single point in our DFT code, 4 runs (164 atoms): 563 to 2,771 s each on 16 vCPUs (AMD EPYC, Intel Xeon)."]}